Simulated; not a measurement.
{"formula": "CsRb2Au3", "space_group": "P4/mmm", "property": "electric field gradients and quadrupole couplings", "method": {"name": "r²SCAN", "program": "dft", "known_error": "These runs use's own PAW data, which differ from the ground state's."}, "notes": ["The gradients are for atoms at rest. Vzz is the tensor's principal value of largest size. A coupling is the size of eQVzz/h, for the isotope's tabulated quadrupole moment Q (Stone, IAEA, INDC(NDS)-0833, 2021). A site's number counts its element's sites in the structure's order.", "Spin–orbit coupling is left out, which can move the gradients at and beside Au. In our tests it moved some heavy elements' by next to nothing, and Bi's in Bi₂Se₃ by over half.", "The remaining notes are on the crystal's structure and ground state.", "In an intermetallic compound, boride, carbide or silicide of a transition metal, the gap in r²SCAN can be too wide as well as too narrow."], "values": {"sites": {"Cs": {"Vzz_1e21_V_per_m2": -2.07, "asymmetry": 0.0, "isotope": "133Cs", "quadrupole_coupling_size_MHz": 0.172, "highest_NQR_line_MHz": 0.037}, "Rb": {"Vzz_1e21_V_per_m2": 0.67, "asymmetry": 0.0, "isotope": "87Rb", "quadrupole_coupling_size_MHz": 2.15, "highest_NQR_line_MHz": 1.08}, "Au1": {"Vzz_1e21_V_per_m2": -1.63, "asymmetry": 0.0, "Vzz_axis": "along c", "isotope": "197Au", "quadrupole_coupling_size_MHz": 21.6, "highest_NQR_line_MHz": 10.8}, "Au2": {"Vzz_1e21_V_per_m2": 0.077, "asymmetry": 0.0, "Vzz_axis": "along c", "isotope": "197Au", "quadrupole_coupling_size_MHz": 1.02, "highest_NQR_line_MHz": 0.508}}}, "structure": {"cell": {"a": 4.156, "c": 12.449}, "sites": [["Cs", "1a", 0, 0, 0], ["Rb", "2g", 0, 0, 0.338], ["Au", "1d", 0.5, 0.5, 0.5], ["Au", "2h", 0.5, 0.5, 0.1791]], "relaxed_in": "r²SCAN", "starting_structure": "a calculated one from the Alexandria database"}, "ground_state": {"method": "r²SCAN", "program": "dft", "energy_above_hull_meV_per_atom": 19, "magnetic_order": "none"}, "notes_on_the_results": {"notes": ["By Löwdin's projections in the DFT code, Au1's d orbitals hold 9.95 electrons, and dxy + dx²−y² − (dxz + dyz)/2 − dz² is 0.00, with z along the axis of Vzz; Au2's d orbitals hold 9.88 electrons, and dxy + dx²−y² − (dxz + dyz)/2 − dz² is 0.00, with z along the axis of Vzz. These counts move charge from anions to cations, so they compare only between sites with like neighbours, and to about 0.03 electron. A positive imbalance makes Vzz more positive, but uneven p orbitals, which aren't counted, often outweigh it.", "The gradient at Au1 and Au2 is less sure than the known error says. Those of linear gold(I) were 11 to 38% too small, and those of square-planar gold(III) up to 1.9 mm/s off, most of all where the measured one is near zero."]}, "run_times": {"this_property": ["r²SCAN single point with electric field gradients (6 atoms, 243 k-points): 17 s on 4 vCPUs (Intel Xeon).", "r²SCAN single point (6 atoms, 243 k-points): 15 s on 4 vCPUs (Intel Xeon).", "Together these used 2.1 vCPU-minutes."]}}